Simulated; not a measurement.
{"property": "core-level binding energies and their shifts (XPS)", "surface": "hydroxylated monoclinic HfO₂(-111), with 2.3 terminal OH, 2.3 bridging OH and 2.3 H₂O per nm²", "species": "What this step leaves on the surface.", "step": "First ligand exchange, on hydroxylated monoclinic HfO₂(-111), with 2.3 terminal OH, 2.3 bridging OH and 2.3 H₂O per nm²: AlMe₂(OiPr) monomer binds at O–H and loses Me as CH₄", "equation": "O–H* + AlMe₂(OiPr) → O–AlMe(OiPr)* + CH₄", "notation": "A star marks what is bound to the surface. Me is methyl and OiPr is isopropoxo. AlMe₂(OiPr) arrives as a monomer. Such compounds can form dimers or chains, and the energies leave out what it takes to part those.", "molecules": ["AlMe₂(OiPr), isopropoxodimethylaluminium (DMAI)", "CH₄, methane"], "structure_from": "r²SCAN+rVV10 in our DFT code relaxed it, after a search with a learned potential. In that functional the step's energy is -4.07 eV, where a negative one is downhill. That doesn't show that the step occurs, and the product may have lower forms.", "series": ["Core levels after a step on several surfaces: AlMe₂(OiPr) monomer binds at X–H and loses Me as CH₄, changing the surface", "Core levels after a step on hydroxylated monoclinic HfO₂(-111), with 2.3 terminal OH, 2.3 bridging OH and 2.3 H₂O per nm²: a precursor of Al binds at O–H and loses Me as CH₄, changing the rest of the precursor"], "slab": "The slab was cut from the bulk crystal, with 3 trilayers, of which the lowest is held. Water was partly split on it, at places that were sought with the learned potential PET-MAD and ranked in r²SCAN+rVV10. Its back has the same ending, which is held too. Here its cell has 85 O, 36 Hf, 33 H, Al and 4 C in all, on 1.31 nm², which makes 0.76 of the added species per nm².", "definition": "A binding energy is the energy that takes one electron out of that atom's core shell, with the other electrons relaxed and the nuclei held, as in the main line of an X-ray photoelectron spectrum (XPS). It counts from the clean face's vacuum level, with the substrate's own lines held where they are on the clean face, as spectra are aligned in practice. A measured spectrum counts from the sample's Fermi level, and so lies several eV lower, so it's the distances between the lines here, the substrate's included, that compare with one. A shift is this line less the other, so that a positive one is a higher binding energy. Its initial-state part is the change in the depth of the shell's Kohn–Sham level without a hole, and its final-state part is the rest, which is negative where the hole is better screened. Satellites, multiplets and vibrations are left out.", "method": "Plane-wave PAW DFT in VASP 6.6.1, in r²SCAN, HSE06 and PBEsol, all on that one structure, with a cutoff of 450 eV, real-space projectors, Gaussian smearing of 0.05 eV, the Γ point, and the Coulomb kernel cut off across the vacuum. The PAW files are O, Hf_sv_GW, H, Al_GW and C. Each energy is the difference of two self-consistent total energies, with and without the hole (ΔSCF). The hole is spherical and has no spin, and the rest of the core is frozen. The runs have no spin. The electron leaves the slab. Our own classical correction turns the thin slab, with a hole in every cell, into a thick solid with one hole. It treats the hole as a charge in a layered dielectric (after Komsa and Pasquarello, Phys. Rev. Lett. 110, 095505, 2013), whose permittivity is the slab's own answer to a field in r²SCAN. With a hole the bands' fillings are held, with few or no empty bands, so VASP's warnings of too few bands and of their order are expected. The energy is minimised until a step gains under 3 meV, or for at most 16 steps (twice, if those still gain over 30), in PBEsol from the ground state's orbitals, and then in each other functional from the last one's. That aims at the state which grows out of the ground state, though where the hole pulls an empty level down, electrons can drift into it. Charges are Bader's, from critic2, and count the hole's own. They're only a rough guide to a shift, since a hole makes its atom's basin swell, and the border between two atoms of one element moves easily. So a species' gain of Bader electrons overstates what the hole draws from the slab, most of all where its atom is bonded to the surface. A bond here is a distance within about 0.4 Å of the sum of two covalent radii. For H that is 0.3 Å, so a line's fragment may be named without an H that bridges to the surface.", "scale": "The calculation gives only differences, so each functional is made to match one measured line of each element, which no shift depends on: Al 2p3/2 at 72.7 eV from the Fermi level in aluminium (as given by Preobrajenski et al., 2021), with HSE06 made to match r²SCAN on AlCl3 gas instead; O 1s at 539.9 eV in H2O gas (as given by Ozaki et al., 2016); C 1s at 290.84 eV in CH4 gas (as given by Wang and Chong, 2025); Hf 4f7/2 at 14.2 eV from the Fermi level in hafnium (as given by the X-Ray Data Booklet), with HSE06 made to match r²SCAN on HfCl4 gas instead. ", "known_errors": "Our lab check was on OH, water and small molecules on oxides, half of them on TiO₂. r²SCAN missed 14 measured shifts between two lines of one element in one sample by 0.30 eV on average, or 11% of their mean size (HSE06 by 0.31 eV and PBEsol by 0.29 eV), and by 1.1 at most, and had the right sign in 14 of the 14 of 0.2 eV or more. It missed 4 distances between lines of unlike elements by 0.34 eV on average, or 0.16% (HSE06 by 0.26 eV and PBEsol by 0.53 eV), and by 0.5 at most. That met our own marks. It had no case like this one, with such a species on this sort of substrate, so these values' errors may be larger. A transition metal's own line in a compound is less sure: r²SCAN missed 6 measured shifts of Ti, Cr, Fe and Co between gases by 0.45 eV on average, or 18% (HSE06 by 0.30 eV). The scale of Al and Hf is set in a metallic crystal, and carries over to other materials less well. On such scales r²SCAN's binding energies of gases were off from measurements by -0.1 to +0.1 eV for Sn, -1.2 to -0.3 eV for Ti, -1.1 to -0.3 eV for Cr, +0.3 to +0.4 eV for Fe and +0.2 to +0.9 eV for Co (at most 0.3%), and no other element was tested. A distance between such a line and another element's has that error too, and shifts between like compounds should be surer. On the molecules by which we chose the PAW files, r²SCAN's shifts differed on average from those of all-electron PySCF, whose whole core relaxes, by 0.15 eV for Al (6%; 6 molecules; 0.09 eV in the final-state part alone), 0.03 eV for O (2%; 8 molecules; 0.05 eV in the final-state part alone), 0.05 eV for C (1%; 10 molecules; 0.03 eV in the final-state part alone) and 0.04 eV for Hf (2%; 3 molecules; 0.25 eV in the final-state part alone). In tests on a few insulators and semiconductors, a line moved by 0.03 eV on average and 0.16 at most with the holes twice as far apart, at the same coverage (21 holes, in PBEsol); by 0.03 eV on average and 0.10 at most with a thicker slab (9 holes, in PBEsol); by 0.01 eV on average and 0.08 at most with a finer k-mesh (15 holes, in PBEsol); by 0.03 eV on average and 0.13 at most with a cutoff of 600 eV and exact projectors (9 holes, in r²SCAN). Between our thin slabs of one compound, the distance of the substrate's own lines from each other varies by up to about 0.4 eV (0.7 in SrTiO₃). No shift of a surface species from a free molecule was checked against measurements, and such a one also has the error of the face's vacuum level. The lines are for this coverage, and include the field of the species in the other cells. In three PBEsol tests outside metals, a quarter of the coverage moved a line by 0.14 to 0.37 eV, or 14 to 27% of the species' change to the vacuum level. A line also depends on its structure: bonds 0.02 Å shorter moved one molecule's Hf 4f by 0.22 eV.", "doubts_on_the_structure": ["Each line's atom is described by its bonds in the structure that was used."], "substrate": {"about": "Its own lines are of a hole on one atom near the clean slab's middle, which is only 5 Å under its outermost atoms, moved by their initial-state shifts to the mean of that element's atoms there.", "binding_energy_eV": {"Hf 4f7/2": {"r²SCAN": 20.85, "HSE06": 20.83, "PBEsol": 20.5}, "O 1s": {"r²SCAN": 534.74, "HSE06": 534.72, "PBEsol": 534.89}}, "standard_deviation_of_those_atoms'_levels_in_r²SCAN_eV": {"Hf": 0.04, "O": 0.27}, "electronic_permittivity_in_the_slab's_middle_in_r²SCAN": 4.5, "change_of_the_vacuum_level_from_the_clean_face's_in_r²SCAN_eV": -0.15}, "lines": [{"line": "Al 2p3/2", "atom": "Al1", "which_is": "Al in C4H10AlO, bonded to O and C, and to 2 O of the surface", "atoms_like_it_with_itself": 1, "bond_lengths_ang": {"O": [1.8], "C": [1.96], "surface O": [1.79, 1.82]}, "height_over_the_clean_face's_outermost_heavy_atom_ang": 0.7, "binding_energy_eV": {"r²SCAN": 78.83, "HSE06": 78.81, "PBEsol": 78.66}, "shifts": [{"from": "free AlMe2(OiPr)'s Al bonded to O and 2 C", "eV": {"r²SCAN": -0.6, "HSE06": -0.62, "PBEsol": -0.71}, "initial-state_part_in_r²SCAN_eV": 0.42, "final-state_part_in_r²SCAN_eV": -1.02}], "in_r²SCAN": {"bader_charge_without_and_with_the_hole_e": [2.43, 2.77], "species'_gain_of_bader_electrons_with_the_hole": 0.29, "correction_for_the_hole's_images_already_included_eV": 2.79}}, {"line": "O 1s", "atom": "O2", "which_is": "O in C4H10AlO, bonded to C and Al, and to Hf of the surface", "atoms_like_it_with_itself": 1, "bond_lengths_ang": {"C": [1.44], "Al": [1.8], "surface Hf": [2.29]}, "height_over_the_clean_face's_outermost_heavy_atom_ang": 0.3, "binding_energy_eV": {"r²SCAN": 536.53, "HSE06": 536.52, "PBEsol": 536.61}, "shifts": [{"from": "the substrate's own line", "eV": {"r²SCAN": 1.79, "HSE06": 1.8, "PBEsol": 1.72}, "initial-state_part_in_r²SCAN_eV": 0.84, "final-state_part_in_r²SCAN_eV": 0.95}, {"from": "free AlMe2(OiPr)'s O bonded to C and Al", "eV": {"r²SCAN": -0.26, "HSE06": -0.22, "PBEsol": -0.31}, "initial-state_part_in_r²SCAN_eV": 0.97, "final-state_part_in_r²SCAN_eV": -1.23}], "in_r²SCAN": {"bader_charge_without_and_with_the_hole_e": [-1.35, -0.79], "species'_gain_of_bader_electrons_with_the_hole": 0.17, "correction_for_the_hole's_images_already_included_eV": 2.74}}, {"line": "C 1s", "atom": "C3", "which_is": "C in C4H10AlO, bonded to H, O and 2 C", "atoms_like_it_with_itself": 1, "bond_lengths_ang": {"H": [1.1], "O": [1.44], "C": [1.52, 1.52]}, "height_over_the_clean_face's_outermost_heavy_atom_ang": 1.0, "binding_energy_eV": {"r²SCAN": 291.43, "HSE06": 291.5, "PBEsol": 291.4}, "shifts": [{"from": "free AlMe2(OiPr)'s C bonded to H, O and 2 C", "eV": {"r²SCAN": -0.47, "HSE06": -0.44, "PBEsol": -0.54}, "initial-state_part_in_r²SCAN_eV": 0.74, "final-state_part_in_r²SCAN_eV": -1.21}], "in_r²SCAN": {"bader_charge_without_and_with_the_hole_e": [0.54, -0.56], "species'_gain_of_bader_electrons_with_the_hole": 0.14, "correction_for_the_hole's_images_already_included_eV": 2.82}}, {"line": "C 1s", "atom": "C4", "which_is": "C in C4H10AlO, bonded to 3 H and Al", "atoms_like_it_with_itself": 1, "bond_lengths_ang": {"H": [1.09, 1.1, 1.1], "Al": [1.96]}, "height_over_the_clean_face's_outermost_heavy_atom_ang": 2.6, "binding_energy_eV": {"r²SCAN": 288.63, "HSE06": 288.69, "PBEsol": 288.7}, "shifts": [{"from": "free AlMe2(OiPr)'s C bonded to 3 H and Al", "eV": {"r²SCAN": -0.95, "HSE06": -0.93, "PBEsol": -0.98}, "initial-state_part_in_r²SCAN_eV": -0.11, "final-state_part_in_r²SCAN_eV": -0.84}], "in_r²SCAN": {"bader_charge_without_and_with_the_hole_e": [-0.68, -1.35], "species'_gain_of_bader_electrons_with_the_hole": 0.12, "correction_for_the_hole's_images_already_included_eV": 3.06}}, {"line": "C 1s", "atom": "C5", "which_is": "C in C4H10AlO, bonded to 3 H and C", "atoms_like_it_with_itself": 2, "bond_lengths_ang": {"H": [1.09, 1.09, 1.09], "C": [1.52]}, "height_over_the_clean_face's_outermost_heavy_atom_ang": 1.6, "binding_energy_eV": {"r²SCAN": 289.66, "HSE06": 289.68, "PBEsol": 289.62}, "shifts": [{"from": "free AlMe2(OiPr)'s C bonded to 3 H and C", "eV": {"r²SCAN": -0.64, "HSE06": -0.62, "PBEsol": -0.7}, "initial-state_part_in_r²SCAN_eV": 0.45, "final-state_part_in_r²SCAN_eV": -1.09}], "in_r²SCAN": {"bader_charge_without_and_with_the_hole_e": [0.0, -1.1], "species'_gain_of_bader_electrons_with_the_hole": 0.1, "range_of_the_like_atoms'_initial-state_shifts_from_this_one_eV": [0.0, 0.12], "correction_for_the_hole's_images_already_included_eV": 2.9}}, {"line": "O 1s", "atom": "O6", "which_is": "surface O bonded to H and Hf, and to Al of the species", "atoms_like_it_with_itself": 1, "bond_lengths_ang": {"H": [0.96], "Hf": [2.24], "species Al": [1.79]}, "height_over_the_clean_face's_outermost_heavy_atom_ang": 0.0, "binding_energy_eV": {"r²SCAN": 537.06, "HSE06": 537.04, "PBEsol": 537.02}, "shifts": [{"from": "the substrate's own line", "eV": {"r²SCAN": 2.33, "HSE06": 2.31, "PBEsol": 2.13}, "initial-state_part_in_r²SCAN_eV": 0.87, "final-state_part_in_r²SCAN_eV": 1.46}], "in_r²SCAN": {"bader_charge_without_and_with_the_hole_e": [-1.45, -0.9], "correction_for_the_hole's_images_already_included_eV": 2.66}}, {"line": "O 1s", "atom": "O7", "which_is": "surface O bonded to H and Hf, and to Al of the species", "atoms_like_it_with_itself": 1, "bond_lengths_ang": {"H": [0.96], "Hf": [2.22], "species Al": [1.82]}, "height_over_the_clean_face's_outermost_heavy_atom_ang": -0.2, "binding_energy_eV": {"r²SCAN": 537.33, "HSE06": 537.3, "PBEsol": 537.28}, "shifts": [{"from": "the substrate's own line", "eV": {"r²SCAN": 2.59, "HSE06": 2.58, "PBEsol": 2.39}, "initial-state_part_in_r²SCAN_eV": 1.26, "final-state_part_in_r²SCAN_eV": 1.33}], "in_r²SCAN": {"bader_charge_without_and_with_the_hole_e": [-1.46, -0.88], "correction_for_the_hole's_images_already_included_eV": 2.63}}, {"line": "Hf 4f7/2", "atom": "Hf8", "which_is": "surface Hf bonded to 6 O, and to O of the species", "atoms_like_it_with_itself": 1, "bond_lengths_ang": {"O": [2.06, 2.06, 2.16, 2.17, 2.21, 2.22], "species O": [2.29]}, "height_over_the_clean_face's_outermost_heavy_atom_ang": -1.9, "binding_energy_eV": {"r²SCAN": 21.13, "HSE06": 21.13, "PBEsol": 20.76}, "shifts": [{"from": "the substrate's own line", "eV": {"r²SCAN": 0.27, "HSE06": 0.3, "PBEsol": 0.26}, "initial-state_part_in_r²SCAN_eV": 0.2, "final-state_part_in_r²SCAN_eV": 0.07}], "in_r²SCAN": {"bader_charge_without_and_with_the_hole_e": [2.68, 2.82], "correction_for_the_hole's_images_already_included_eV": 2.44}}], "agreement_of_the_functionals": {"shifts_whose_sign_they_agree_on": 9, "shifts_whose_sign_they_disagree_on": 0, "their_mean_span": "0.11 eV, or 10% of the shifts' mean size"}, "clean_face's_top_atoms'_binding_energies_in_r²SCAN_eV": ["O bonded to 2 H and Hf, 0.0 Å deep: 537.98", "Hf bonded to 6 O, 2.1 Å deep: 21.13", "O bonded to H and Hf, 0.3 Å deep: 535.97", "O bonded to H and 2 Hf, 1.0 Å deep: 536.33", "Hf bonded to 7 O, 2.6 Å deep: 21.05", "O bonded to 3 Hf, 1.7 Å deep: 534.41", "O bonded to 4 Hf, 3.0 Å deep: 535.10", "O bonded to 3 Hf, 2.3 Å deep: 534.28"], "structure": {"about": "In Å, with z along the outward normal. The atoms with lines are numbered, and the rest of the species and the slab's nearest atoms follow.", "cell_ang": [[11.87, 0.0, 0.0], [-4.945, 11.033, 0.0], [0.0, 0.0, 25.0]], "atoms": ["Al1 0.00 0.00 0.00", "O2 -1.15 -1.33 -0.40", "C3 -2.38 -1.59 0.31", "C4 0.53 0.14 1.88", "C5 -2.97 -0.34 0.94", "O6 -0.76 1.46 -0.69", "O7 1.54 -0.27 -0.93", "Hf8 -1.39 -1.95 -2.59", "H 1.36 0.86 1.99", "H 0.90 -0.81 2.27", "H -0.26 0.47 2.55", "C -2.15 -2.70 1.31", "H -3.95 -0.57 1.37", "H -3.09 0.44 0.20", "H -2.34 0.03 1.75", "H -3.10 -1.93 -0.44", "H -1.77 -3.60 0.82", "H -1.43 -2.39 2.07", "H -3.09 -2.96 1.82", "H -0.32 2.31 -0.54", "H 2.37 -0.31 -0.44", "O -0.36 -2.79 -4.16", "O -0.10 -0.37 -2.86", "O -2.36 -3.86 -2.35", "H -3.97 -3.91 -0.46", "O -3.14 -1.92 -3.86", "O -2.53 -0.09 -2.28", "Hf 1.86 0.17 -3.08", "O 0.32 -3.04 -1.69", "Hf -1.27 1.47 -2.87", "H -0.74 -4.95 -0.73", "H 0.80 -2.54 -1.01", "H 7.03 1.59 -1.23", "O -4.76 -3.84 -1.00", "O 3.86 -0.15 -2.32", "O 0.80 2.02 -2.91", "O -1.15 -5.83 -0.72", "O -1.70 3.53 -2.39", "O 6.52 0.87 -1.64", "H -6.05 -2.86 -0.63", "H -3.24 3.57 -0.49", "O 2.33 -1.79 -3.67", "H -6.44 -1.35 -0.61"]}, "run_times": ["the ground state of a slab in VASP, in PBEsol and then r²SCAN and then HSE06, with its answer to a field (159 atoms): 3,067 s on 16 vCPUs (Intel Xeon).", "a core hole of a slab in VASP, in PBEsol and then r²SCAN and then HSE06, 8 runs (159 atoms): 2,417 to 3,857 s each on 16 vCPUs (AMD EPYC, Intel Xeon)."]}